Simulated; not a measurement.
{"formula": "Ca2NiRh3Sb4", "space_group": "P-4m2", "property": "orbital make-up of the electronic states", "method": {"name": "r²SCAN, with Löwdin's projections of the states", "program": "our DFT code", "known_error": "In our tests on 61 crystals, our DFT code and VASP agreed within 0.05 eV on a centre and 1 point on a share nine times in ten, but another choice of orbitals often changes a share by 10 to 60% of itself, and typically moves a centre by 0.1 eV, or by 0.3 for an early metal's d and 0.7 for a metal's p."}, "notes": ["Our DFT code projects the states on free atoms' orbitals, made orthogonal by Löwdin's method, and our own script averages over energy, so counts and shares are approximate.", "A shell's centre is the mean energy of the middle 80% of its filled states, over all its element's atoms, and its marks are the means around their 10% and 90% points. Its count includes its share of the bonds, so a formally empty shell has one too.", "Energies are from the Fermi level, and states are counted down to −12 eV, or −17 for Sb 5s and Sb 5p. A shell may have gaps between its marks, so its centre is a mean and needn't be a level. Weight in a distant band can pull a mark far out, and the centre too.", "Densities of states are of both spins, and are converged to about 5%, except beside narrow peaks and in dips. Those at the Fermi level are averaged over about 0.1 eV, so beside a steep edge they take in its tail.", "The rest of the states lies in shells that aren't named, such as most elements' outer s, or in no orbital, as between the atoms. Most metals' empty p shells aren't projected on, so their neighbours' counts and shares take in part of that weight.", "The empty d shell of Ca is projected on for the shares, and not for the counts.", "The d shell of Ca is wide enough to take in part of the neighbours' states, so its weight at the Fermi level can be too high.", "These states are calculated without spin–orbit coupling, which would split Sb 5p."], "structure": {"cell": {"a": 4.507, "c": 10.388}, "sites": [["Ca", "2g", 0, 0.5, 0.2419], ["Ni", "1a", 0, 0, 0], ["Rh", "1b", 0.5, 0.5, 0], ["Rh", "2g", 0, 0.5, 0.6267], ["Sb", "1c", 0.5, 0.5, 0.5], ["Sb", "1d", 0, 0, 0.5], ["Sb", "2g", 0, 0.5, 0.8763]], "relaxed_in": "r²SCAN", "starting_structure": "a calculated one from the Alexandria database"}, "values": {"filled_shells": {"Ni 3d": {"electrons_per_atom": 9.0, "centre_eV": -1.7, "lower_mark_eV": -3.0, "upper_mark_eV": -0.7}, "Rh 4d": {"electrons_per_atom": 8.6, "centre_eV": -2.7, "lower_mark_eV": -4.7, "upper_mark_eV": -1.0}, "Sb 5s": {"electrons_per_atom": 1.6, "centre_eV": -10.18, "lower_mark_eV": -11.6, "upper_mark_eV": -5.5}, "Sb 5p": {"electrons_per_atom": 3.6, "centre_eV": -3.81, "lower_mark_eV": -5.9, "upper_mark_eV": -0.8}}, "states_at_the_fermi_level_per_eV_per_atom": 0.55, "mean_states_per_eV_per_atom_in_ranges_from_the_fermi_level": {"−1.5 to 0 eV": 0.73, "−0.3 to 0 eV": 0.59, "0 to 0.3 eV": 0.56, "0 to 1.5 eV": 0.4}, "shares_at_the_fermi_level_percent": {"Rh 4d": 33, "Sb 5p": 29, "Ni 3d": 14, "Ca 3d": 12, "Sb 5s": 4, "the rest": 7}, "states_at_the_fermi_level_per_eV_per_atom_of_its_element": {"Ca 3d": 0.33, "Ni 3d": 0.77, "Rh 4d": 0.61, "Sb 5s": 0.056, "Sb 5p": 0.4}}, "ground_state": {"method": "r²SCAN", "program": "our DFT code", "energy_above_hull_meV_per_atom": 62, "magnetic_order": "none"}, "notes_on_the_results": {"notes": ["Within 1.5 eV of the Fermi level the density of states, per eV and atom and averaged over about 0.1 eV, is highest (1.55) at the lower end of that range. Within 1.5 eV of the Fermi level it is lowest (0.26) at +1.15 eV."]}, "run_times": {"this_property": ["Our DFT code, r²SCAN single point with density of states, 2 runs (10 atoms, 256 k-points, 1,575-point k-mesh for the density of states): 33 to 43 s each on 16 vCPUs (AMD EPYC).", "Of these, the runs added for the analysis of the shells (methods run: r²SCAN) used 8.8 vCPU-minutes.", "Of these, the runs added for the analysis of the Fermi level (methods run: r²SCAN) used 11 vCPU-minutes.", "A calculation may also rest on runs that weren't added for it."]}}